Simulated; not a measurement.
{"formula": "WMoSi4", "space_group": "P4/mmm", "property": "plasma frequency and Fermi velocity", "method": {"name": "r²SCAN", "program": "The DFT code and BoltzTraP2 26.3.1", "known_error": "In our tests on 28 metals, its plasma frequencies missed the measured ones by 13% in the median and were mostly too high, most of all in the magnets Fe and FeSn, at 1.7 and 2.6 times the measured."}, "notes": ["BoltzTraP2 interpolated the bands from 234 irreducible k-points. The sums over the Fermi surface are at 300 K, without spin–orbit coupling. The plasma frequency is Drude's, unscreened. All electrons are taken to have one mean free path λ, which isn't calculated. Correlations that make electrons heavier are left out."], "values": {"plasma_frequency_eV": 2.47, "rms_fermi_velocity_1e5_m_per_s": 6.83, "resistivity_times_mean_free_path_1e-16_ohm_m2": 55.8, "lowest_plasma_frequency_eV": 2.33, "highest_plasma_frequency_eV": 2.72, "resistivity_times_mean_free_path_along_best_axis_1e-16_ohm_m2": 49.0, "resistivity_times_mean_free_path_along_worst_axis_1e-16_ohm_m2": 59.9}, "structure": {"cell": {"a": 3.206, "c": 7.812}, "sites": [["W", "1a", 0, 0, 0], ["Mo", "1d", 0.5, 0.5, 0.5], ["Si", "2g", 0, 0, 0.3354], ["Si", "2h", 0.5, 0.5, 0.1655]], "relaxed_in": "r²SCAN", "starting_structure": "a calculated one from the Materials Project"}, "ground_state": {"method": "r²SCAN", "program": "dft", "energy_above_hull_meV_per_atom": 0, "magnetic_order": "none"}, "notes_on_the_results": {"notes": ["The plasma frequency is 2.33 eV in the ab plane and 2.72 along c, with a root mean square of 2.47. On their own k-mesh, these sums have 0.067 states per eV and atom at the Fermi level.", "The resistivity times λ is 59.9 × 10⁻¹⁶ Ω m² in the ab plane and 49.0 along c, with a harmonic mean of 55.8."]}, "run_times": {"this_property": ["r²SCAN single point with band energies, 3 runs (6 atoms, 576 k-points): from 8 s (bands at 98 k-points) to 13 s (bands at 320 k-points) on 4 vCPUs (AMD EPYC), summing to 31 s.", "BoltzTraP2, band interpolation and Boltzmann transport, 2 runs (6 atoms): 5 s (3 bands, 98 irreducible k-points) and 7 s (4 bands, 234 irreducible k-points) on 4 vCPUs (AMD EPYC).", "Together these used 2.9 vCPU-minutes."]}}